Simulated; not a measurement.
{"formula": "NiCoF4", "space_group": "Cmmm", "property": "magnetic ground state among collinear orders", "method": {"name": "r²SCAN+U (U = 2.4 eV on Ni and 2.3 eV on Co)", "program": "dft", "known_error": "On oxides and halides with a U in our tests, it told rightly whether a magnet has a net moment or is an antiferromagnet in 158 of 184, missed measured ordered moments by 0.3 μB on average, and gave an order to 10 of 11 that really have none. Its competing phases and elements may have used one too. Put on one zero, their energies agreed within 0.13 meV per atom in nine of ten, but about one magnetic run in fifty ended in another state."}, "notes": ["The moments are spins alone, and a site's is that within a sphere whose radius is about 0.4 of its atom's shortest bond.", "In our tests on five chlorides and bromides, the gap in r²SCAN with a U was up to 1.5 eV too narrow. We have tested no fluoride, whose gap may be several eV too narrow."], "caution": "Some of these results are doubtful; see the notes after them.", "structure": {"cell": {"a": 6.607, "b": 6.631, "c": 3.127}, "sites": [["Ni", "2a", 0, 0, 0], ["Co", "2c", 0.5, 0, 0.5], ["F", "4g", 0.3013, 0, 0], ["F", "4j", 0, 0.1943, 0.5]], "relaxed_in": "r²SCAN+U (U = 2.4 eV on Ni and 2.3 eV on Co)", "starting_structure": "a calculated one from the Alexandria database"}, "values": {"magnetic_order": "ferrimagnetic", "kind_of_order_is_decided_in_this_method": true, "net_moment_μB_per_formula_unit": 1.0, "magnetisation_T": 0.17, "site_moments_μB": {"Ni": -1.75, "Co": 2.64}, "list_of_orders": [{"order": "the ground state's order (spins opposed in none of the Ni–Ni pairs at 3.14 Å, all of the Co–Ni pairs at 3.66 Å and none of the Ni–Ni pairs at 4.68 Å)", "energy_meV_per_magnetic_atom": -15.9}, {"order": "spins opposed in none of the Ni–Ni pairs at 3.14 Å, half of the Co–Ni pairs at 3.66 Å and all of the Ni–Ni pairs at 4.68 Å", "energy_meV_per_magnetic_atom": -11.5}, {"order": "spins opposed in half of the Ni–Ni pairs at 3.14 Å, half of the Co–Ni pairs at 3.66 Å and all of the Ni–Ni pairs at 4.68 Å", "energy_meV_per_magnetic_atom": -10.3}, {"order": "spins opposed in all of the Ni–Ni pairs at 3.14 Å, half of the Co–Ni pairs at 3.66 Å and half of the Ni–Ni pairs at 4.68 Å", "energy_meV_per_magnetic_atom": -9.5}, {"order": "parallel spins", "energy_meV_per_magnetic_atom": 0}]}, "ground_state": {"method": "r²SCAN+U", "program": "dft", "energy_above_hull_meV_per_atom": 1}, "notes_on_the_results": {"notes": ["By their coarse meshes of k-points, the list's energies can be several meV off.", "Spins are parallel out to 3.13 Å, and opposed in all of the Co–Ni pairs at 3.66 Å and in none of the Co–Co pairs at 4.68 Å.", "This is the lowest state found from 11 collinear starts. The list's distances and energies, per Ni or Co atom, are from rougher runs with fewer k-points, on the structure relaxed from parallel spins. With the two compared states relaxed and with the full k-points, this state lies 16.1 meV per Ni or Co atom below parallel spins. The list leaves out further states, from −9.2 up.", "The electrons with a U may settle in several states, and this is the lowest that a search found in this cell."]}}